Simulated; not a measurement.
{"formula": "BaBe2(BO3)2", "space_group": "Fddd", "property": "Bader charges", "method": {"name": "r²SCAN, with Bader's analysis of the density", "program": "our DFT code", "known_error": "In our tests on over 100 crystals, our DFT code's and VASP's mean charges of an element differed by 0.01 e in the median, and by about 0.3 e at most, in perchlorates, where our DFT code's match a calculation with all the electrons."}, "notes": ["A Bader charge is not an oxidation state: in a salt it's usually smaller, and in an alloy it also counts how the atoms share the space.", "Our own script averages the atoms' charges, and gives any maximum of the density on a bond between two like atoms of a non-metal or metalloid to those atoms.", "The remaining notes are on the crystal's structure and ground state.", "The gap in r²SCAN is typically 20 to 30% too narrow, by our tests."], "values": {"mean_charges_e": {"Ba": 1.68, "Be": 1.76, "B": 2.42, "O": -1.67}, "mean_basin_volumes_Å3": {"Ba": 23.9, "Be": 1.4, "B": 1.5, "O": 15.0}}, "structure": {"origin_choice": 2, "cell": {"a": 6.289, "b": 11.735, "c": 12.999}, "sites": [["Ba", "8a", 0.125, 0.125, 0.125], ["Be", "16g", 0.125, 0.125, 0.5326], ["B", "16f", 0.125, 0.4102, 0.125], ["O", "16f", 0.125, 0.5273, 0.125], ["O", "32h", 0.0819, 0.3521, 0.0361]], "relaxed_in": "r²SCAN", "starting_structure": "a measured one from the Crystallography Open Database"}, "ground_state": {"method": "r²SCAN", "program": "our DFT code", "energy_above_hull_meV_per_atom": 0, "magnetic_order": "none"}, "run_times": {"this_property": ["Our DFT code, r²SCAN single point with Bader charges (22 atoms, 192 k-points): 11 s on 16 vCPUs (AMD EPYC)."]}}